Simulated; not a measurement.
{"formula": "BaIr2In9", "space_group": "P6/mmm", "property": "Mössbauer parameters", "of": {"nucleus": "193Ir"}, "method": {"name": "r²SCAN", "program": "dft", "known_error": "These runs use's own PAW data, which differ from the ground state's."}, "notes": ["Spin–orbit coupling is left out, which can move the gradients at and beside Ir and In. In our tests it moved some heavy elements' by next to nothing, and Bi's in Bi₂Se₃ by over half."], "structure": {"cell": {"a": 8.92, "c": 4.33}, "sites": [["Ba", "1a", 0, 0, 0], ["Ir", "2c", "1/3", "2/3", 0], ["In", "3f", 0.5, 0, 0], ["In", "6m", 0.2075, 0.415, 0.5]], "relaxed_in": "r²SCAN", "starting_structure": "a measured one from the Crystallography Open Database"}, "values": {"sites": {"Ir": {"isomer_shift_mm_per_s": -0.52, "quadrupole_splitting_mm_per_s": -0.15, "Vzz_1e21_V_per_m2": -1.0, "asymmetry": 0, "Vzz_axis": "along c"}}}, "ground_state": {"method": "r²SCAN", "program": "dft", "energy_above_hull_meV_per_atom": 0, "magnetic_order": "none"}, "notes_on_the_results": {"notes": ["The parameters are for atoms at rest. Velocities are for the γ ray of 73 keV. The splitting has the sign of eQVzz, for the ground level's tabulated quadrupole moment Q of +751 mb (Stone, IAEA, INDC(NDS)-0833, 2021).", "At Ir, a coarser mesh of k-points changes the quadrupole splitting by 0.01 mm/s.", "By Löwdin's projections in the DFT code, Ir's d orbitals hold 8.20 electrons, and dxy + dx²−y² − (dxz + dyz)/2 − dz² is −0.11, with z along the axis of Vzz. These counts move charge from anions to cations, so they compare only between sites with like neighbours, and to about 0.03 electron. A positive imbalance makes Vzz more positive, but uneven p orbitals, which aren't counted, often outweigh it.", "The isomer shift is against Ir metal, from the density at the nucleus by a straight line that is fitted to the measured shifts of 7 sites. So few sites make the known error itself unsure, and five of them are complex ions, which we calculated in salts of our own choice."]}, "run_times": {"this_property": ["r²SCAN single point with electric field gradients (12 atoms, 735 k-points): 51 s on 4 vCPUs (Intel Xeon).", "r²SCAN single point with electric field gradients on a coarser k-mesh as a check (12 atoms, 432 k-points): 25 s on 4 vCPUs (Intel Xeon).", "r²SCAN single point (12 atoms, 432 k-points): 40 s on 4 vCPUs (AMD EPYC).", "Together these used 7.7 vCPU-minutes."]}}